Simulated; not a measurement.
{"formula": "MnCr2Se6", "space_group": "C2/m", "property": "plasma frequency and Fermi velocity", "method": {"name": "r²SCAN+rVV10", "program": "The DFT code and BoltzTraP2 26.3.1", "known_error": "In our tests on 28 metals, its plasma frequencies missed the measured ones by 13% in the median and were mostly too high, most of all in the magnets Fe and FeSn, at 1.7 and 2.6 times the measured."}, "notes": ["BoltzTraP2 interpolated the bands from 845 irreducible k-points. The sums over the Fermi surface are at 300 K, without spin–orbit coupling. The plasma frequency is Drude's, unscreened. All electrons are taken to have one mean free path λ, which isn't calculated. Correlations that make electrons heavier are left out.", "These are the figures of the magnetic order that is given, and can change much with that order.", "The remaining notes are on the crystal's structure and ground state.", "Without a U, r²SCAN+rVV10 can turn an insulating sulfide or selenide with moments into a metal, as r²SCAN did GaV₄S₈ in our tests, though most such metals had no gap in HSE06 either.", "r²SCAN+rVV10 can give a metal moments that are too large, or that the real one lacks, and can choose the wrong order."], "values": {"plasma_frequency_eV": 3.25, "rms_fermi_velocity_1e5_m_per_s": 4.65, "resistivity_times_mean_free_path_1e-16_ohm_m2": 22.6, "lowest_plasma_frequency_eV": 2.57, "highest_plasma_frequency_eV": 3.73, "resistivity_times_mean_free_path_along_best_axis_1e-16_ohm_m2": 16.9, "resistivity_times_mean_free_path_along_worst_axis_1e-16_ohm_m2": 36.3, "spin_polarisation_of_current_percent": 35}, "structure": {"cell": {"a": 12.906, "b": 3.535, "c": 8.343, "beta": 104.61}, "sites": [["Mn", "2a", 0, 0, 0], ["Cr", "4i", 0.3315, 0, 0.6628], ["Se", "4i", 0.0285, 0, 0.3052], ["Se", "4i", 0.3072, 0, 0.3591], ["Se", "4i", 0.3628, 0, 0.9713]], "relaxed_in": "r²SCAN+rVV10", "starting_structure": "a calculated one from the Alexandria database"}, "ground_state": {"method": "r²SCAN+rVV10", "program": "dft", "energy_above_hull_meV_per_atom": 17, "magnetic_order": "ferromagnetic"}, "notes_on_the_results": {"notes": ["The plasma frequency is 3.73 eV along b, 3.35 at 26° from [101] and 2.57 along [10−1], with a root mean square of 3.25.", "The resistivity times λ is 16.9 × 10⁻¹⁶ Ω m² along b, 21.8 at 26° from the normal to the ab plane and 36.3 at 2° from [10−1], with a harmonic mean of 22.6.", "The mean plasma frequency is 2.67 eV for the majority spin and 1.86 eV for the minority spin, which add in squares. In these sums the two spins have 0.29 and 0.10 states per eV and atom, with root-mean-square velocities of 4.41 and 5.29 × 10⁵ m/s. With one relaxation time, the current's spin polarisation is 35%, in favour of the majority spin."]}, "run_times": {"this_property": ["r²SCAN+rVV10 single point with band energies, 6 runs (9 atoms, 640 k-points, spin-polarised): from 38 s (bands at 138 k-points) to 52 s (bands at 314 k-points) on 16 vCPUs (AMD EPYC), summing to 4.4 min.", "BoltzTraP2, band interpolation and Boltzmann transport, 3 runs (9 atoms, 12 bands): from 6 s (314 irreducible k-points) to 8 s (845 irreducible k-points) on 4 vCPUs (Intel Xeon), summing to 21 s.", "Together these used 72 vCPU-minutes."]}}